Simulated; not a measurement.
{"formula": "Rb2TlRhF6", "space_group": "Fm-3m", "property": "band gap", "method": {"name": "HSE06, without phonons or spin–orbit coupling, but for the values that name the coupling", "program": "dft", "known_error": "In our tests on 13 compounds of Ru, Rh or Os without moments, to which it gave under 2.3 eV, HSE06's gap was always wider than the measured one, by 0.35 eV on average."}, "notes": ["If this gap lies between the filled and the empty d levels of Rh, excitations within that shell can absorb light far below it.", "The change that spin–orbit coupling makes to the gap is from HSE06 made self-consistent with it.", "In our tests on five halides of Tl or Pb, HSE06's gap with the coupling was 0.4 to 1.0 eV narrower than the measured one.", "Coordinates of k are in the reciprocal axes of the conventional cell."], "caution": "The crystal's structure or ground state is in some doubt; see the notes after the results.", "values": {"band_gap_eV": 4.38, "gap_type": "direct", "valence_top_at": "L", "conduction_bottom_at": "L", "least_direct_gap_eV": 4.38, "band_gap_with_spin_orbit_eV": 4.14, "gap_type_with_spin_orbit": "indirect", "least_direct_gap_with_spin_orbit_eV": 4.18}, "structure": {"cell": {"a": 9.095}, "sites": [["Rb", "8c", 0.25, 0.25, 0.25], ["Tl", "4a", 0, 0, 0], ["Rh", "4b", 0.5, 0.5, 0.5], ["F", "24e", 0.2817, 0, 0]], "relaxed_in": "r²SCAN", "starting_structure": "a calculated one from the Materials Project"}, "ground_state": {"method": "r²SCAN", "program": "dft", "energy_above_hull_meV_per_atom": 11, "band_gap_eV": 2.57, "band_gap_with_spin_orbit_eV": 2.35, "magnetic_order": "none"}, "notes_on_the_results": {"notes": ["The conduction bands are as low at a point near k = (0.49, 0.49, 0.1), to within 0.01 eV.", "The remaining notes are on the crystal's structure and ground state.", "The crystal lies 11 meV per atom above another structure of this formula, one from OQMD in space group C2/m."]}, "run_times": {"this_property": ["HSE06 single point with band energies, 2 runs (10 atoms): 8 s (3×3×3 k-mesh, bands at 3 k-points) and 12 s (4×4×4 k-mesh, bands at 2 k-points) on 16 vCPUs (AMD EPYC).", "HSE06+SOC single point with band energies (10 atoms, 3×3×3 k-mesh, bands at 3 k-points): 51 s on 16 vCPUs (AMD EPYC).", "Together these used 19 vCPU-minutes."]}}